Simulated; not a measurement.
{"series": "The residual resistivity of TaC (rock salt) with Al on sites of Ta", "what_changes": "their number", "about": "These values are gathered from the members' own records, and the series may have further members that aren't given here. A pair of members is compared in the methods that have both. The methods disagree on it if two put it in opposite orders, each by more than any stated margin, and it's otherwise too close to tell if one is within that margin. Signs are counted likewise. A percentage is null where the mean size is within the margin. Agreement between methods doesn't show that they're right.", "quantities": [{"quantity": "the residual resistivity, in µΩ·cm", "methods_and_checks": ["The Kubo–Greenwood formula on plane-wave DFT in VASP, with our own extrapolation from an added scattering rate η to none, in three random supercells of about 200 sites, with their atoms at rest after relaxations by a learned potential and then PBEsol. The cells' scatter leaves a value unsure by several per cent or more, in all the methods alike, so close members' order is unsure. We didn't calculate whether a crystal would hold so much disorder. We compared about 680 of our results with about 3 defects for each 100 sites, in PBEsol, with the dilute limit by another method and program, which they needn't match exactly. In hosts with ample carriers, about 530 defects with no spin gave a median of 0.99 times that limit, with four fifths between 0.78 and 1.22 times, and all between 0.3 and 2.5. Another 70 weak scatterers, whose limit is under 5 µΩ·cm, gave 0.8 to 2.3 times, and 34 that were run with spin 0.2 to 1.9. In semimetals and other hosts with few carriers, 46 gave 0.1 to 3.3 times. That leaves out the cases that we call unresolved and ten whose guests lay in another place, and no larger amount was compared. The functionals share these errors, so their spread is no bound on them. This method narrowly passed its lab check on crystals. r²SCAN (or PBEsol, for three with moments) was off by a factor of 1.32 on average, where our limit for passing is 1.35, against the measured residual resistivities of 21 crystals with 2 to 26% of vacancies or solutes. It gave 0.6 to 1.3 times the measured value, but 3.5 times for one nitride whose perfect crystal is unstable. It put in the right order all ten pairs that differ only in amount, and whose measured values differ by over 20%. None had interstitials or exchanged atoms, and none was of NiAl, TiN, Ru, Mo, Rh or Ir."], "members": [{"member": "2.9 for each 100 of all its sites, which is 6% of its Ta sites", "note": "In r²SCAN, PBEsol and LDA the cells differ so much that the value is over 15% unsure.", "r²SCAN": 12.0, "PBEsol": 12.2, "LDA": 12.5}, {"member": "5.8 for each 100 of all its sites, which is 12% of its Ta sites", "r²SCAN": 25.9, "PBEsol": 25.4, "LDA": 25.8}, {"member": "12.0 for each 100 of all its sites, which is 24% of its Ta sites", "r²SCAN": 48.4, "PBEsol": 48.6, "LDA": 49.4}], "agreement": {"margin": 2.0, "all methods": {"on_each_member's_sign": {"agree": 3, "disagree": 0}, "on_each_pair's_order": {"agree": 3, "disagree": 0}}, "PBEsol against r²SCAN": {"on_each_member's_sign": {"agree": 3, "disagree": 0}, "on_each_pair's_order": {"agree": 3, "disagree": 0}, "mean_difference": -0.0333, "mean_absolute_difference_as_percent_of_the_mean_size": 1.0, "mean_absolute_difference_in_changes_between_members_as_percent_of_their_mean_size": 1.9}, "LDA against r²SCAN": {"on_each_member's_sign": {"agree": 3, "disagree": 0}, "on_each_pair's_order": {"agree": 3, "disagree": 0}, "mean_difference": 0.467, "mean_absolute_difference_as_percent_of_the_mean_size": 1.9, "mean_absolute_difference_in_changes_between_members_as_percent_of_their_mean_size": 3.0}}}]}